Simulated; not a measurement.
{"formula": "Li2TaNbO6", "space_group": "R3", "property": "phonon-limited carrier mobility", "of": {"carriers": "holes"}, "method": {"name": "Iterated Boltzmann equation with all phonons and electron–phonon matrix elements in PBEsol at the structure given, dipoles and quadrupoles included, on bands that our own script fitted to HSE06's, with spin–orbit coupling in the bands but not in the permittivities", "program": "ABINIT 10.8.3, and our DFT code for HSE06's bands", "known_error": "It leaves out defects, dopants, polarons and two-phonon scattering, and our tests, in which ten mobilities came out 0.7 to 3.2 times those measured, had no carriers as slow as these."}, "notes": ["The mobility is the ordered model's. Order can split the bands' edges, and scattering by disorder is left out, so the disordered alloy's may be several times lower.", "The conductivity mass is the harmonic mean over three axes.", "Values without an axis are means over directions.", "The remaining notes are on the crystal's structure and ground state.", "In a wide-gap oxide of Ti, V, Nb, Ta, Mo or W, the gap in r²SCAN is typically 0 to 15% below the measured edge of absorption, by our tests."], "caution": "Some of these results are doubtful; see the notes after them.", "structure": {"cell": {"a": 5.136, "c": 13.84}, "sites": [["Li", "3a", 0, 0, 0], ["Li", "3a", 0, 0, 0.4965], ["Ta", "3a", 0, 0, 0.7152], ["Nb", "3a", 0, 0, 0.2159], ["O", "9b", 0.0456, 0.3437, 0.7814], ["O", "9b", 0.0466, 0.7029, 0.2817]], "relaxed_in": "r²SCAN", "starting_structure": "an ordered model of a disordered alloy, made by putting other elements into a structure from the Materials Project or the Crystallography Open Database and relaxing it with the learned potential PET-OMat"}, "values": {"drift_mobility_300K_cm2_per_V_s": 6.3, "drift_mobility_by_axis_300K_cm2_per_V_s": {"a": null, "c": 5.0}, "weighted_mobility_300K_cm2_per_V_s": 33, "diffusion_coefficient_300K_cm2_per_s": 0.16, "momentum_relaxation_time_300K_fs": 9.6, "acoustic_branches_share_of_resistance_to_nearest_5_percent": null, "conductivity_mass_300K_in_electron_masses": 2.7, "conductivity_mass_by_axis_300K_in_electron_masses": {"a": 2.4, "c": 3.6}, "density_of_states_mass_of_all_valleys_300K_in_electron_masses": 3.0, "effective_density_of_states_300K_1e19_per_cm3": 13, "modelled_seebeck_coefficient_at_1e18_per_cm3_300K_microvolt_per_K": 620, "modelled_highest_power_factor_300K_microwatt_per_cm_K2": 5.8, "electronic_permittivity": 4.5, "static_permittivity": 36.2, "highest_phonon_energy_meV": 109}, "ground_state": {"method": "r²SCAN", "program": "our DFT code", "energy_above_hull_meV_per_atom": 2, "magnetic_order": "none"}, "notes_on_the_results": {"notes": ["The conductivity mass isn't shown to be converged with the carriers' mesh of wavevectors.", "Along at least one direction, the mobility isn't converged.", "Of the holes, 84% lie in two valleys near k = (0, 0, 0.5) in the cell's reciprocal vectors and 16% in six valleys near k = (0.21, 0.17, 0.04) in the cell's reciprocal vectors (102 meV further from the gap). The valleys' places and number are PBEsol's. HSE06 can misplace one valley against another by 0.1 eV, which could change the mobility severalfold. The band nearest the gap holds 92% of the holes, and the next bands hold the rest.", "The acoustic phonons' share of the resistance wasn't found, since a run with them alone didn't converge.", "The permittivities are PBEsol's, with its gap widened by 1.51 eV, as much as HSE06 widens it between PBEsol's edges. With so large a part from the lattice, this calculation tends to overstate the static permittivity, sometimes twofold or more. 1/ε∞ − 1/ε₀, together with the polar phonons' energy, sets how strongly those of long wavelength scatter. The polar phonons that scatter most may lie below the highest. At shorter wavelengths the scattering keeps more of PBEsol's own screening.", "The Seebeck coefficient and the power factor are from a model with these carriers alone, in which the conductivity is a power of the energy, fitted to the Boltzmann equation's solution. The power factor is the highest within the doping that the model covers, at about 3 × 10²⁰ per cm³. The model leaves out scattering by dopants, screening by their carriers, and phonon drag. It also takes all the valleys as one band. Where some lie a little further from the gap, as here, that can leave the power factor too low, by as much as half. In our tests on 19 samples of seven crystals, within the doping that it covers, the model gave 0.3 to 1.4 times the measured Seebeck coefficients, and typically 0.8 times. It gave 1.2 to 6 times four measured power factors. Whether a crystal with so wide a gap can be doped that far isn't calculated.", "With PBEsol's own bands (conductivity mass 3 mₑ) and electronic permittivity (5.2), the mobility would be about 0.69 times as high. With a third as many wavevectors for the carriers, the mobility is 23% lower, so a finer mesh would probably raise it further. That is for the mean. The coarser mesh gives 3.6 in the basal plane and 7.4 along c, so the mobility isn't converged in any direction. That coarser mesh, or one like it, gave the values on PBEsol's own bands, which may be far off.", "The carriers' mesh leaves some of these values rough, and a second run, on a finer one, gave no result that could be used. The first run's two meshes differ by a factor of over 1.5 in the mobility in the basal plane, which therefore isn't among the values.", "The holes are so heavy that they may be trapped as polarons and hop. Their mobility would then be far lower than the one calculated.", "The mobility comes out at 6.3 cm²/(V s) as a mean over directions, with 7 in the basal plane and 5 along c."]}, "run_times": {"this_property": ["ABINIT, PBEsol search for band valleys with its ground state (10 atoms, bands with spin–orbit coupling): 41 min on 32 vCPUs (AMD EPYC).", "ABINIT, PBEsol DFPT electron–phonon coupling with its ground state and iterative Boltzmann mobilities (10 atoms, 3×3×3 q-mesh, k-meshes up to 12×12×12 near the band edge, bands with spin–orbit coupling): 5.1 h on 60 vCPUs (Intel Xeon).", "ABINIT, PBEsol DFPT electron–phonon coupling with its ground state and iterative Boltzmann mobilities, unfinished (10 atoms, 3×3×3 q-mesh, bands with spin–orbit coupling): 20 h on 60 vCPUs (AMD EPYC)."]}}